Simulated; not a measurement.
{"formula": "La5BiTe4", "space_group": "I4/mmm", "property": "electric field gradients and quadrupole couplings", "method": {"name": "r²SCAN+rVV10", "program": "dft", "known_error": "In our tests on 74 crystals, 83 quadrupole couplings of various elements lay typically 10% from the measured ones, and within 25% four times in five, though small ones can be far off."}, "notes": ["The gradients are for atoms at rest. Vzz is the tensor's principal value of largest size. A coupling is the size of eQVzz/h, for the isotope's tabulated quadrupole moment Q (Stone, IAEA, INDC(NDS)-0833, 2021, and for Bi arXiv:2503.19488). A site's number counts its element's sites in the structure's order. The gradients are calculated with harder PAW data than usual, which can change the gradients at elements other than Bi by about a tenth.", "Spin–orbit coupling is left out, which can move the gradients at and beside Bi and Te. In our tests it moved some heavy elements' by next to nothing, and Bi's in Bi₂Se₃ by over half."], "caution": "Some of these results are doubtful; see the notes after them.", "values": {"sites": {"La1": {"Vzz_1e21_V_per_m2": 5.99, "asymmetry": 0.0, "isotope": "139La", "quadrupole_coupling_size_MHz": 29.8, "highest_NQR_line_MHz": 6.4}, "La2": {"Vzz_1e21_V_per_m2": null}, "La3": {"Vzz_1e21_V_per_m2": -1.85, "asymmetry": 0.0, "isotope": "139La", "quadrupole_coupling_size_MHz": 9.23, "highest_NQR_line_MHz": 1.98}, "Bi": {"Vzz_1e21_V_per_m2": 2.2, "asymmetry": 0.0, "Vzz_axis": "along c (towards a neighbouring La)", "isotope": "209Bi", "quadrupole_coupling_size_MHz": 22.5, "highest_NQR_line_MHz": 3.75}, "Te1": {"Vzz_1e21_V_per_m2": 0.11, "asymmetry": 0.0}, "Te2": {"Vzz_1e21_V_per_m2": null}}}, "structure": {"cell": {"a": 4.59, "c": 32.511}, "sites": [["La", "2a", 0, 0, 0], ["La", "4e", 0, 0, 0.2006], ["La", "4e", 0, 0, 0.3998], ["Bi", "2b", 0, 0, 0.5], ["Te", "4e", 0, 0, 0.1005], ["Te", "4e", 0, 0, 0.3]], "relaxed_in": "r²SCAN+rVV10", "starting_structure": "a calculated one from the Alexandria database"}, "ground_state": {"method": "r²SCAN+rVV10", "program": "dft", "energy_above_hull_meV_per_atom": 3, "magnetic_order": "none"}, "notes_on_the_results": {"notes": ["In 10²¹ V/m², Vzz comes out as −0.3 (asymmetry 0.00) at La2 and −0.26 (asymmetry 0.00) at Te2. That isn't given as a value, since it changes much with the k-points.", "At Bi, a coarser mesh of k-points changes the gradient by 6%.", "By Löwdin's projections, Bi's p orbital along the axis of Vzz holds 1.28 electrons, and the two across it 1.28 each on average. These counts move charge from anions to cations, so they compare only between sites with like neighbours, and to about 0.03 electron. In our tests an imbalance of under 0.2 electron followed the gradient poorly.", "At La1, La3 and Te1, a coarser mesh of k-points may change the gradient by up to a quarter, or by 0.04 × 10²¹ V/m² where it is small."]}, "run_times": {"this_property": ["r²SCAN+rVV10 single point with electric field gradients, 2 runs (10 atoms, 800 eV cutoff): 38 s (675 k-points) and 73 s (1,323 k-points) on 16 vCPUs (AMD EPYC).", "r²SCAN+rVV10 single point (10 atoms, 256 k-points): 47 s on 4 vCPUs (AMD EPYC).", "Together these used 33 vCPU-minutes."]}}